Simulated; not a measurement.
{"formula": "ZnICl", "space_group": "Cmmm", "property": "orbital make-up of the electronic states", "method": {"name": "r²SCAN+rVV10, with Löwdin's projections of the states", "program": "our DFT code", "known_error": "In our tests on 61 crystals, our DFT code and VASP agreed within 0.05 eV on a centre and 1 point on a share nine times in ten, but another choice of orbitals often changes a share by 10 to 60% of itself, and typically moves a centre by 0.1 eV, or by 0.3 for an early metal's d and 0.7 for a metal's p."}, "notes": ["Our DFT code projects the states on free atoms' orbitals, made orthogonal by Löwdin's method, and our own script averages over energy, so counts and shares are approximate.", "A shell's centre is the mean energy of the middle 80% of its filled states, over all its element's atoms, and its marks are the means around their 10% and 90% points. Its count includes its share of the bonds, so a formally empty shell has one too.", "In our tests against measurement (in arXiv:1505.05245 and arXiv:2007.11150), r²SCAN put the d states of Zn and Cd 1.6 to 3.2 eV too high.", "Energies are from the valence-band top, and states are counted down to −17 eV. A shell may have gaps between its marks, so its centre is a mean and needn't be a level. Weight in a distant band can pull a mark far out, and the centre too.", "The shares of the highest filled and the lowest empty state are means over any states that are degenerate with them. Those within 0.3 eV can differ, since a flatter band nearby can outweigh that state.", "These states are calculated without spin–orbit coupling, which would split I 5p.", "The remaining notes are on the crystal's structure and ground state.", "The gap of a halide in r²SCAN+rVV10 is typically 25 to 35% too narrow, by our tests.", "With spin–orbit coupling a gap in r²SCAN+rVV10 is usually too narrow, so it needn't be nearer the real one than the gap without."], "caution": "Some of these results are doubtful; see the notes after them.", "structure": {"cell": {"a": 8.646, "b": 10.657, "c": 4.073}, "sites": [["Zn", "4i", 0, 0.1466, 0], ["I", "4j", 0, 0.2961, 0.5], ["Cl", "4g", 0.196, 0, 0]], "relaxed_in": "r²SCAN+rVV10", "starting_structure": "a calculated one from the Alexandria database"}, "values": {"filled_shells": {"Zn 3d": {"electrons_per_atom": 10.0, "centre_eV": -5.95, "lower_mark_eV": -6.2, "upper_mark_eV": -5.2}, "I 5p": {"electrons_per_atom": 5.5, "centre_eV": -1.37, "lower_mark_eV": -3.7, "upper_mark_eV": -0.3}, "Cl 3p": {"electrons_per_atom": 5.6, "centre_eV": -2.52, "lower_mark_eV": -4.9, "upper_mark_eV": -1.1}}, "shares_within_0.3_eV_of_the_valence_band_top_percent": {"I 5p": 91, "Cl 3p": 7, "Zn 3d": 2, "the rest": 1}, "shares_within_0.3_eV_of_the_conduction_band_bottom_percent": {"I 5p": 15, "Cl 3p": 7, "the rest": 78}, "shares_of_the_highest_filled_state_percent": {"I 5p": 99, "Zn 3d": 1}, "shares_of_the_lowest_empty_state_percent": {"I 5p": 14, "Cl 3p": 6, "the rest": 80}}, "ground_state": {"method": "r²SCAN+rVV10", "program": "our DFT code", "energy_above_hull_meV_per_atom": 20, "magnetic_order": "none"}, "notes_on_the_results": {"notes": ["The rest of the states lies in shells that aren't named, such as most elements' outer s, or in no orbital, as between the atoms. At the conduction-band bottom it is so large that the named shells are a poor description. Most metals' empty p shells aren't projected on, so their neighbours' counts and shares take in part of that weight."]}, "run_times": {"this_property": ["Our DFT code, r²SCAN+rVV10 single point with density of states (6 atoms, 96 k-points, 1,134-point k-mesh for the density of states): 17 s on 16 vCPUs (Intel Xeon)."]}}